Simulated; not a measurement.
{"material": "amorphous SiO₂/largely crystalline HfO₂ with an oxide layer of 50% Gd and 50% Sc, at 3.6×10¹⁴ cations/cm²", "family": "thinner and thicker dipole layers between amorphous silica and largely crystalline hafnia", "design": {"dopant": "Gd", "codopant": "Sc", "share": 50, "cations": 4}, "added_cations_1e14_per_cm2": {"Gd": 1.81, "Sc": 1.81}, "method": "Learned potentials made this structure. NEP89 quenched the two films, and PET-MAD relaxed them, and then, with every mass set to 25 u, melted the middle of the stack at 5000 K, held it at 3200 K for 4.5 ps, cooled it to 1400 K in 9 ps and then to 100 K, and relaxed it. r²SCAN in VASP at 420 eV (PAW, Γ point, dipole correction) then relaxed it for up to 12 steps, towards 0.12 eV/Å. Atoms tagged 0 stayed where the potentials put them, and those tagged 2 moved as one body. A threshold shift is the vacuum step of a blank, which is the same stack with a layer of HfO₂, less this stack's. The learned potential is poor for open 4f shells, so it melted Y in place of Gd, and only the DFT relaxation tells the two apart. There Gd is trivalent, with its 4f electrons held in the core, so their levels are left out of the gap. Our DFT code has no PAW file of Eu, Gd or Yb with 4f in the core, so VASP calculated these cells. The undoped ones are our DFT code's. The blank's layer has as many cations as this one. What HSE06 adds to the blank is taken from a blank with eight. No cell was tested for whether bonds still join the silica to the hafnia.", "check_against_measurements": "At this dose the method failed its check. With La, Al and Y, mean shifts from the blank were 0.165 V off, where predicting no shift gives 0.166, though the three came out in the measured order. From the stack with no layer, which wasn't the check's zero, they were 0.05 V off. The measured values were interpolated or scaled from other doses, and the other elements and quantities are unchecked at this one. Measured with Gd alone, in other stacks: about −0.35 V from a cap of unknown dose, though +0.11 V without the gate's silicon overlayer (Caraveo-Frescas et al., Applied Physics Letters, 2012). Measured with Sc alone, in other stacks: −0.05 V for a whole film of its oxide, with fixed charge taken out (Adachi et al., ECS Transactions 11(4), 157, 2007).", "limits": "There is no silicon channel, gate metal or fixed charge, and the layer was put at the interface by hand. The potentials have no explicit long-range electrostatics. PET-MAD's energies favour large dipoles more than r²SCAN's do, so it probably exaggerates differences between layers. The slab's free faces can set its gap. The melt's height is fixed by an assumed volume for each oxide, which the added thickness mostly repeats.", "note": "This is one small glass. Its step scatters from glass to glass by 0.6 to 1.2 V, depending on the layer, so only the mean of many is a prediction. A state's shares are of its weight inside VASP's PAW spheres, and another division would give other shares.", "zero_of_the_shifts": "The blank only adds HfO₂ to HfO₂, which should shift nothing, yet its vacuum step lies 0.21 ± 0.05 V from that of the stack with no layer, for an unknown cause. So the zero of these shifts is unsure by about that much, and those from the blank were mostly more negative than the measured ones. This layer's mean shift is negative from the blank and positive from the stack with no layer, so the calculation doesn't show which way it moves a threshold.", "threshold_shift_of_all_cells_V": {"mean": -0.132, "standard_error": 0.083, "cells": 128, "mean_from_the_stack_with_no_layer": 0.081}, "r2SCAN": {"vacuum_step_hafnia_less_silica_eV": -1.398, "slab_gap_eV": 4.42, "highest_filled_state_shares": {"O": 0.96, "Si": 0.0, "Hf": 0.0, "Sc": 0.01, "Gd": 0.02}, "lowest_empty_state_shares": {"O": 0.14, "Si": 0.0, "Hf": 0.86, "Sc": 0.0, "Gd": 0.0}, "threshold_shift_V": 1.106, "largest_force_left_eV_per_angstrom": 0.134, "dopants": {"Gd": {"effective_coordination_number": 4.75, "oxygen_bond_angstrom": 2.248, "share_of_its_oxygens_on_Si": 0.9, "share_of_its_oxygens_on_Hf": 0.2}, "Sc": {"effective_coordination_number": 3.99, "oxygen_bond_angstrom": 2.014, "share_of_its_oxygens_on_Si": 0.89, "share_of_its_oxygens_on_Hf": 0.11}}, "Si_O_Si_bridges": 41, "oxygens_on_one_Si": 14, "O_O_bonds": 0}, "structure_from_the_learned_potentials": {"cell_angstrom": [10.5, 10.5, 28.0], "elements": "O O O O Si O O Si O Si O Si O O O O O Si Si O O Si Si Si O Si O O O Si O O O Si Si O O O Si O Si O O Si O Si O O Si O O O O O Si O O O O O O Si O Si Si O O O Si O O Si O O Hf O O O O O Hf O Hf Hf O O O Hf Hf O Hf Hf O O Hf Hf O O O O O O O O O Hf O O Hf Hf O O O O O O O Hf O O O Hf Hf Hf O Hf Hf O O O Hf O O O Hf O O O Hf O Hf O Hf O O O O Sc O Sc O Gd O Gd", "tags": "1110101011001110101010100111111101010000011100000000000110011100111100011122121222121121222221111111221212212122121121211121112222122112211121221111111111", "positions_angstrom": [[2.942, 5.211, 11.714], [7.911, 8.244, 10.033], [7.362, 10.131, 12.041], [5.884, 2.443, 5.701], [0.741, 9.235, 11.727], [0.564, 1.267, 5.616], [7.602, 5.018, 11.405], [8.22, 1.629, 8.501], [8.971, 6.049, 9.487], [3.118, 5.96, 10.315], [4.979, 0.571, 7.467], [3.121, 4.092, 7.884], [5.333, 5.696, 12.977], [0.8, 9.154, 10.114], [1.657, 5.933, 14.007], [8.508, 2.124, 5.462], [7.884, 7.624, 12.651], [9.2, 8.319, 6.078], [1.78, 8.335, 9.154], [8.0, 7.351, 5.472], [5.496, 0.715, 10.097], [5.835, 0.018, 8.72], [6.386, 4.597, 12.364], [1.862, 1.843, 8.978], [3.276, 1.653, 5.832], [4.462, 8.035, 9.119], [8.416, 1.92, 10.067], [3.448, 4.802, 9.278], [10.036, 5.987, 12.045], [0.426, 6.584, 13.264], [9.955, 3.913, 10.633], [1.86, 6.821, 9.776], [7.012, 6.582, 7.749], [9.13, 5.268, 10.905], [3.934, 6.487, 6.371], [3.226, 9.044, 9.351], [9.583, 1.3, 7.698], [5.411, 6.386, 5.677], [4.66, 1.943, 6.651], [0.157, 7.94, 5.429], [6.974, 6.236, 6.148], [9.642, 9.398, 11.913], [3.027, 2.112, 10.04], [9.84, 2.308, 10.812], [1.915, 0.639, 7.887], [9.534, 1.0, 6.094], [1.792, 3.168, 8.016], [2.84, 7.321, 5.512], [8.152, 7.243, 8.71], [7.395, 0.229, 8.313], [2.162, 9.77, 5.626], [4.149, 7.168, 7.813], [7.429, 4.682, 5.83], [3.195, 5.057, 6.596], [1.643, 8.293, 6.009], [3.844, 1.312, 12.576], [4.414, 6.996, 10.393], [9.048, 9.944, 5.827], [7.467, 2.858, 7.743], [9.858, 7.02, 14.446], [5.49, 3.434, 11.595], [8.133, 8.792, 11.544], [4.41, 3.12, 7.74], [1.981, 0.748, 6.241], [3.017, 0.037, 13.248], [0.544, 1.676, 9.934], [5.753, 8.896, 8.831], [1.566, 10.424, 12.43], [7.337, 3.072, 6.135], [9.196, 7.953, 7.681], [1.437, 8.235, 7.606], [8.388, 7.788, 14.218], [0.373, 8.247, 18.924], [3.784, 9.13, 13.16], [2.167, 0.474, 22.143], [0.415, 6.872, 22.567], [7.459, 1.389, 14.538], [2.171, 9.721, 20.559], [7.646, 0.597, 17.837], [5.668, 9.728, 20.555], [9.166, 0.475, 22.141], [5.668, 7.201, 20.756], [9.178, 9.969, 18.453], [5.667, 0.478, 22.14], [9.004, 3.083, 16.758], [9.202, 8.61, 16.964], [5.667, 1.951, 20.75], [5.55, 10.166, 18.204], [7.418, 8.315, 21.039], [7.418, 4.432, 22.512], [5.667, 5.727, 22.144], [0.419, 3.06, 21.041], [3.919, 4.432, 22.516], [4.298, 6.448, 15.36], [5.562, 4.426, 18.47], [9.3, 4.233, 18.287], [0.727, 5.384, 17.715], [5.612, 8.741, 16.865], [7.338, 7.072, 15.215], [4.226, 3.234, 14.818], [0.418, 4.43, 22.512], [9.168, 7.196, 20.746], [5.935, 6.325, 17.878], [7.421, 6.875, 22.566], [7.389, 8.708, 18.898], [7.418, 3.064, 21.038], [2.168, 7.193, 20.753], [3.601, 5.496, 17.998], [3.916, 8.313, 21.043], [7.346, 2.081, 16.364], [7.418, 9.682, 22.514], [0.416, 9.68, 22.51], [5.493, 1.248, 16.812], [2.168, 1.943, 20.751], [0.466, 0.246, 18.148], [2.109, 8.078, 16.975], [3.915, 6.873, 22.571], [5.42, 4.742, 14.942], [9.169, 1.946, 20.751], [6.206, 3.869, 16.593], [3.956, 8.536, 18.907], [2.16, 4.041, 18.346], [3.917, 3.064, 21.041], [4.072, 7.253, 17.211], [0.393, 3.195, 18.995], [2.083, 9.647, 18.43], [2.167, 5.724, 22.144], [5.667, 4.479, 20.557], [3.917, 1.623, 22.567], [3.919, 9.682, 22.516], [3.613, 1.729, 16.066], [7.416, 1.625, 22.565], [9.165, 9.724, 20.556], [8.832, 6.144, 17.669], [7.394, 7.517, 17.187], [9.168, 4.473, 20.555], [0.417, 1.622, 22.57], [8.69, 9.324, 14.508], [0.2, 7.214, 17.22], [4.026, 3.181, 18.941], [9.167, 5.726, 22.138], [3.535, 0.318, 17.801], [0.418, 8.31, 21.038], [2.17, 4.472, 20.56], [9.704, 1.809, 12.313], [7.39, 3.542, 18.917], [2.25, 2.84, 16.842], [8.795, 0.45, 13.463], [1.207, 7.876, 12.51], [3.492, 3.146, 11.559], [6.896, 3.986, 13.777], [3.482, 6.968, 13.321], [2.765, 0.497, 14.791], [5.97, 1.262, 12.01]]}, "structure_after_r2SCAN": {"cell_angstrom": [10.5, 10.5, 28.0], "elements": "O O O O Si O O Si O Si O Si O O O O O Si Si O O Si Si Si O Si O O O Si O O O Si Si O O O Si O Si O O Si O Si O O Si O O O O O Si O O O O O O Si O Si Si O O O Si O O Si O O Hf O O O O O Hf O Hf Hf O O O Hf Hf O Hf Hf O O Hf Hf O O O O O O O O O Hf O O Hf Hf O O O O O O O Hf O O O Hf Hf Hf O Hf Hf O O O Hf O O O Hf O O O Hf O Hf O Hf O O O O Sc O Sc O Gd O Gd", "tags": "1110101011001110101010100111111101010000011100000000000110011100111100011122121222121121222221111111221212212122121121211121112222122112211121221111111111", "positions_angstrom": [[2.864, 5.228, 11.701], [7.881, 8.252, 10.005], [7.311, 10.11, 12.025], [5.884, 2.443, 5.701], [0.686, 9.257, 11.679], [0.564, 1.267, 5.616], [7.623, 4.998, 11.36], [8.22, 1.629, 8.501], [9.006, 6.077, 9.494], [3.073, 5.963, 10.3], [4.979, 0.571, 7.467], [3.121, 4.092, 7.884], [5.333, 5.681, 12.865], [0.73, 9.144, 10.071], [1.657, 6.002, 14.031], [8.508, 2.124, 5.462], [7.908, 7.594, 12.584], [9.2, 8.319, 6.078], [1.75, 8.34, 9.149], [8.0, 7.351, 5.472], [5.524, 0.709, 10.109], [5.835, 0.018, 8.72], [6.342, 4.572, 12.217], [1.862, 1.843, 8.978], [3.276, 1.653, 5.832], [4.438, 8.041, 9.121], [8.424, 1.935, 10.062], [3.424, 4.787, 9.292], [10.032, 5.954, 12.077], [0.416, 6.6, 13.267], [9.987, 3.919, 10.609], [1.819, 6.822, 9.762], [7.012, 6.582, 7.749], [9.156, 5.266, 10.892], [3.934, 6.487, 6.371], [3.196, 9.04, 9.376], [9.583, 1.3, 7.698], [5.411, 6.386, 5.677], [4.66, 1.943, 6.651], [0.157, 7.94, 5.429], [6.974, 6.236, 6.148], [9.595, 9.446, 11.873], [3.063, 2.065, 9.991], [9.843, 2.317, 10.81], [1.915, 0.639, 7.887], [9.534, 1.0, 6.094], [1.792, 3.168, 8.016], [2.84, 7.321, 5.512], [8.152, 7.243, 8.71], [7.395, 0.229, 8.313], [2.162, 9.77, 5.626], [4.149, 7.168, 7.813], [7.429, 4.682, 5.83], [3.195, 5.057, 6.596], [1.643, 8.293, 6.009], [3.782, 1.378, 12.52], [4.37, 6.996, 10.398], [9.048, 9.944, 5.827], [7.467, 2.858, 7.743], [9.832, 7.015, 14.472], [5.433, 3.476, 11.389], [8.1, 8.802, 11.508], [4.41, 3.12, 7.74], [1.981, 0.748, 6.241], [2.986, 0.062, 13.118], [0.561, 1.681, 9.954], [5.726, 8.899, 8.824], [1.534, 10.452, 12.327], [7.337, 3.072, 6.135], [9.196, 7.953, 7.681], [1.437, 8.235, 7.606], [8.338, 7.76, 14.165], [0.184, 8.123, 18.697], [3.804, 9.19, 12.973], [1.964, 0.356, 21.914], [0.212, 6.754, 22.338], [7.264, 1.298, 14.413], [1.968, 9.602, 20.33], [7.491, 0.441, 17.624], [5.465, 9.61, 20.327], [8.963, 0.357, 21.912], [5.464, 7.083, 20.527], [9.019, 9.816, 18.242], [5.464, 0.36, 21.911], [8.835, 2.958, 16.576], [9.0, 8.451, 16.793], [5.464, 1.833, 20.521], [5.369, 10.04, 18.018], [7.215, 8.196, 20.81], [7.215, 4.314, 22.284], [5.464, 5.609, 21.915], [0.216, 2.942, 20.812], [3.716, 4.313, 22.287], [4.266, 6.356, 15.225], [5.354, 4.301, 18.267], [9.107, 4.12, 18.088], [0.518, 5.259, 17.476], [5.437, 8.621, 16.688], [7.256, 6.996, 15.082], [4.083, 3.153, 14.718], [0.214, 4.312, 22.284], [8.965, 7.078, 20.518], [5.738, 6.207, 17.753], [7.217, 6.756, 22.337], [7.193, 8.589, 18.708], [7.215, 2.946, 20.81], [1.964, 7.075, 20.524], [3.416, 5.361, 17.79], [3.713, 8.194, 20.814], [7.169, 1.975, 16.246], [7.215, 9.564, 22.285], [0.213, 9.562, 22.281], [5.319, 1.207, 16.751], [1.964, 1.825, 20.523], [0.285, 0.098, 17.893], [1.934, 7.932, 16.783], [3.712, 6.755, 22.342], [5.303, 4.627, 14.776], [8.966, 1.828, 20.523], [6.083, 3.8, 16.415], [3.757, 8.406, 18.707], [1.943, 3.945, 18.13], [3.714, 2.946, 20.812], [3.898, 7.122, 17.051], [0.195, 3.092, 18.788], [1.882, 9.496, 18.206], [1.964, 5.606, 21.916], [5.464, 4.361, 20.329], [3.714, 1.505, 22.338], [3.716, 9.564, 22.287], [3.447, 1.653, 15.98], [7.213, 1.507, 22.336], [8.962, 9.606, 20.327], [8.644, 6.017, 17.49], [7.2, 7.378, 17.05], [8.965, 4.355, 20.326], [0.214, 1.503, 22.342], [8.635, 9.298, 14.442], [0.011, 7.074, 16.95], [3.814, 3.059, 18.714], [8.964, 5.608, 21.91], [3.349, 0.167, 17.6], [0.215, 8.192, 20.809], [1.967, 4.354, 20.331], [9.676, 1.837, 12.315], [7.189, 3.391, 18.708], [2.022, 2.739, 16.646], [8.748, 0.442, 13.426], [1.131, 7.911, 12.497], [3.456, 3.184, 11.464], [6.746, 3.805, 13.594], [3.497, 7.02, 13.221], [2.698, 0.414, 14.68], [5.959, 1.321, 12.069]]}, "run_times": ["melt and quench of 2 cells with the learned potential PET-MAD, 64 runs (154 atoms): 2,725 to 5,747 s each on 4 vCPUs (AMD EPYC, Intel Xeon).", "r²SCAN relaxation in VASP, 128 runs (154 atoms): 889 to 4,118 s each on 16 vCPUs (AMD EPYC, Intel Xeon).", "HSE06 single point in VASP, 4 runs (154 atoms): 1,072 to 1,148 s each on 16 vCPUs (AMD EPYC, Intel Xeon)."]}